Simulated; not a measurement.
{"formula": "Ti3NbFe2", "space_group": "P4/mmm", "property": "magnetic ground state among collinear orders", "method": {"name": "r²SCAN", "program": "dft", "known_error": "On metals of V to Ni other than oxides and halides in our tests, it told rightly whether a magnet has a net moment or is an antiferromagnet in 82 of 96, made strong magnets' net moments 14% too large on average, and gave moments to 13 of 22 that have no magnetic order. Its competing phases and elements may have used any of our builds. Put on one zero, their energies agreed within 0.13 meV per atom in nine of ten, but about one magnetic run in fifty ended in another state."}, "notes": ["The moments are spins alone, and a site's is that within a sphere whose radius is about 0.4 of its atom's shortest bond.", "A label such as Ti1 counts that element's sites, in the structure's order.", "The polarisation is averaged over about 0.1 eV.", "Moments that are too large can reverse the polarisation's sign, as they do in iron.", "r²SCAN puts the magnetic metals Cr, Fe and Co too low in energy beside many of their compounds, so one that has been made can seem unstable, most of all where that element is among its competing phases.", "In our tests r²SCAN made most magnetic metals' net moments too large, a few by over half. A weak moment can be several times too large, and even a large one may not be real."], "caution": "Some of these results are doubtful; see the notes after them.", "structure": {"cell": {"a": 2.983, "c": 9.81}, "sites": [["Ti", "1a", 0, 0, 0], ["Ti", "2g", 0, 0, 0.2964], ["Nb", "1d", 0.5, 0.5, 0.5], ["Fe", "2h", 0.5, 0.5, 0.1524]], "relaxed_in": "r²SCAN", "starting_structure": "a calculated one from the Alexandria database"}, "values": {"magnetic_order": "ferrimagnetic", "kind_of_order_is_decided_in_this_method": true, "net_moment_μB_per_formula_unit": 0.37, "magnetisation_T": 0.049, "site_moments_μB": {"Ti1": -0.58, "Ti2": -0.34, "Fe": 1.17}, "spin_polarisation_at_fermi_level_percent": 31, "list_of_orders": [{"order": "the ground state's order (spins opposed in all of the Fe–Ti1 pairs at 2.59 Å, none of the Fe–Fe pairs at 2.98 Å and none at 6.82 Å)", "energy_meV_per_magnetic_atom": 0}, {"order": "spins opposed in all of the Fe–Ti1 pairs at 2.59 Å, none of the Fe–Fe pairs at 2.98 Å and all at 6.82 Å", "energy_meV_per_magnetic_atom": 3.4}, {"order": "spins opposed in 1/5 of the Fe–Fe pairs at 2.98 Å and none at 6.82 Å (no moment on Ti)", "energy_meV_per_magnetic_atom": 13.7}]}, "ground_state": {"method": "r²SCAN", "program": "dft", "energy_above_hull_meV_per_atom": 34}, "notes_on_the_results": {"notes": ["By their coarse meshes of k-points, the list's energies can be several meV off.", "This is the lowest state found from 21 collinear starts. The list's distances and energies, per Fe, are from rougher runs with fewer k-points, on the structure relaxed from parallel spins. Some spins of a parallel start turned over by themselves, so there is no relaxed parallel state to compare with. The list leaves out further states, from +16.9 up."]}}